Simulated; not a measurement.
{"formula": "Fe2AlGe", "space_group": "P4/mmm", "property": "altermagnetism and spin splitting", "method": {"name": "r²SCAN", "program": "The DFT code and BoltzTraP2 26.3.1", "known_error": "Its classing of a given order agreed with a second analysis for all 137 antiferromagnets in our tests, and r²SCAN overstated the largest splitting by 40% in the one metal that we set against photoemission (Yang et al., arXiv:2405.12575)."}, "notes": ["In the calculated order, spins are opposed in all of the Fe–Fe pairs at 2.86 Å and in none at 3.00 Å. The real crystal's pattern can be another.", "A mean splitting is over a k-mesh with points where symmetry allows no splitting, which in our tests made it typically 5% too low, and can hide most of a small one.", "The remaining notes are on the crystal's structure and ground state.", "r²SCAN puts the magnetic metals Cr, Fe and Co too low in energy beside many of their compounds, so one that has been made can seem unstable, most of all where that element is among its competing phases.", "r²SCAN can give a metal moments that are too large, or that the real one lacks, and can choose the wrong order."], "caution": "Some of these results are doubtful; see the notes after them.", "structure": {"cell": {"a": 4.04, "c": 3.002}, "sites": [["Fe", "2e", 0, 0.5, 0.5], ["Al", "1a", 0, 0, 0], ["Ge", "1c", 0.5, 0.5, 0]], "relaxed_in": "r²SCAN", "starting_structure": "a calculated one from the Alexandria database"}, "values": {"is_altermagnet": true, "largest_spin_moment_within_a_sphere_μB": 1.91, "wave_type": "d", "mean_splitting_in_the_top_1_eV_of_filled_states_eV": 0.13, "mean_splitting_in_the_bottom_1_eV_of_empty_states_eV": 0.18, "largest_splitting_in_those_filled_states_eV": 0.937, "largest_spin_polarisation_of_a_current_percent": null, "is_clearly_below_other_sorts_of_order": false}, "ground_state": {"method": "r²SCAN", "program": "dft", "energy_above_hull_meV_per_atom": 175, "magnetic_order": "antiferromagnetic", "kind_of_order_is_decided_in_this_method": false}, "notes_on_the_results": {"notes": ["It is an altermagnet, of d-wave type. No translation or inversion takes one spin's atoms to the other's, but a fourfold rotation does. So the two spins' bands are split, with a sign that changes across two surfaces through Γ. It isn't ranked against other sorts of order, since a lower state was reached in which they weren't tried.", "The splittings leave out spin–orbit coupling, and are between each band and the same band of the other spin at its k-point. The largest splitting found in the top 1 eV of the filled states is 0.94 eV, between −0.19 and +0.75 eV from the Fermi level, at a point near k = (0.5, 0, 0.47). Bands are paired in order of energy, which understates a splitting where they cross. By BoltzTraP2, at 300 K and with one relaxation time for both spins, a current is polarised by 4% at most, which is less than the k-mesh resolves. Here k is in the reciprocal axes of the conventional cell.", "The remaining notes are on the crystal's structure and ground state.", "The magnetic order is undecided, since a last start reached a state below the one that is given, and no other orders were tried there.", "Relaxed from the opposed order's symmetrised structure and larger moments, the crystal reaches a state with parallel spins that lies 33 meV per Fe below the state that is given."]}, "run_times": {"this_property": ["BoltzTraP2, band interpolation and Boltzmann transport for one spin (4 atoms, 4 bands, 648 irreducible k-points): 6 s on 16 vCPUs (AMD EPYC)."]}}